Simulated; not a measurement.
{"series": "A free film of ZrO2, 6 layers of cations thick, with 4 in each, at its crystal's own lattice, doped with 1 × (2 Nd for Zr and 1 O vacancy) in the cell", "what_changes": "the phase and its face", "about": "These values are gathered from the members' own records, and the series may have further members that aren't given here. A pair of members is compared in the methods that have both. The methods disagree on it if two put it in opposite orders, each by more than any stated margin, and it's otherwise too close to tell if one is within that margin. Signs are counted likewise. A percentage is null where the mean size is within the margin. Agreement between methods doesn't show that they're right.", "quantities": [{"quantity": "the segregation energy from the middle to the top layer, in eV for each atom of the first-named dopant", "methods_and_checks": ["Single points, in VASP unless another code is named, on r²SCAN+rVV10 structures that the learned potential PET-MAD searched, at 0 K with static nuclei. One-shot HSE06 is HSE06's energy and levels on r²SCAN+rVV10's orbitals, without self-consistency. Each member is in the lowest form that was found to keep its phase and its dopants' depth, and their sites in those needn't be alike. r²SCAN+rVV10's segregation energies, against 4 estimated from annealed surfaces (Y in ZrO2 and Al2O3, Ca in MgO and Mg in Al2O3): 143% off on average (our mark is 50%), and 3 are too large in size; 4 of 4 have the right sign. This missed our marks. Their trends across dopants, and the solution energies, are unchecked. A search with twice the effort, from another seed, found a lower form, by over 0.05 eV a cell, in 3 of 35 of the dopants' depths that keep their phase. The largest gain was 1.05 eV a cell, or 70% of their mean solution energy."], "members": [{"member": "monoclinic (P2₁/c), (-111)", "note": "Its record lists doubts. With the dopants in the second layer, the O vacancy has ended at or partly at the top face, so the values there include its own segregation.", "r²SCAN+rVV10": -1.2, "r²SCAN": -1.194, "PBEsol": -1.153, "LDA": -1.172, "one-shot HSE06": -1.208}, {"member": "monoclinic (P2₁/c), (001)", "note": "Its record lists doubts. With the dopants in the middle, the bonds of a face's layer change by 0.32 Å, though the film passes our mark, so the values that count from it include that rearrangement.", "r²SCAN+rVV10": -0.664, "r²SCAN": -0.665, "PBEsol": -0.64, "LDA": -0.709, "one-shot HSE06": -0.697}, {"member": "polar orthorhombic (Pca2₁), (001), with 2 × (OH⁻ added on the polarisation's positive face and H⁺ added on its negative one)", "note": "Its record lists doubts. With the dopants in the middle, the bonds of a face's layer change by 0.50 Å, though the film passes our mark, so the values that count from it include that rearrangement. Its top is the polarisation's negative face.", "r²SCAN+rVV10": -0.546, "r²SCAN": -0.493, "PBEsol": -0.439, "LDA": -0.513, "one-shot HSE06": -0.411}, {"member": "polar orthorhombic (Pca2₁), (100)", "note": "Its record lists doubts.", "r²SCAN+rVV10": -0.845, "r²SCAN": -0.819, "PBEsol": -0.74, "LDA": -0.79, "one-shot HSE06": -0.786}, {"member": "tetragonal (P4₂/nmc), (101)", "note": "Its record lists doubts. With the dopants in the middle, the bonds of a face's layer change by 0.37 Å, though the film passes our mark, so the values that count from it include that rearrangement.", "r²SCAN+rVV10": -0.854, "r²SCAN": -0.834, "PBEsol": -0.763, "LDA": -0.793, "one-shot HSE06": -0.826}], "agreement": {"margin": 0.03, "all methods": {"on_each_member's_sign": {"agree": 5, "disagree": 0}, "on_each_pair's_order": {"agree": 9, "disagree": 0, "too_close_to_tell": 1}}, "r²SCAN against r²SCAN+rVV10": {"on_each_member's_sign": {"agree": 5, "disagree": 0}, "on_each_pair's_order": {"agree": 9, "disagree": 0, "too_close_to_tell": 1}, "mean_difference": 0.0208, "mean_absolute_difference_as_percent_of_the_mean_size": 2.6, "mean_absolute_difference_in_changes_between_members_as_percent_of_their_mean_size": 8.5}, "PBEsol against r²SCAN+rVV10": {"on_each_member's_sign": {"agree": 5, "disagree": 0}, "on_each_pair's_order": {"agree": 9, "disagree": 0, "too_close_to_tell": 1}, "mean_difference": 0.0748, "mean_absolute_difference_as_percent_of_the_mean_size": 9.1, "mean_absolute_difference_in_changes_between_members_as_percent_of_their_mean_size": 15.0}, "LDA against r²SCAN+rVV10": {"on_each_member's_sign": {"agree": 5, "disagree": 0}, "on_each_pair's_order": {"agree": 9, "disagree": 0, "too_close_to_tell": 1}, "mean_difference": 0.0264, "mean_absolute_difference_as_percent_of_the_mean_size": 5.4, "mean_absolute_difference_in_changes_between_members_as_percent_of_their_mean_size": 16.0}, "one-shot HSE06 against r²SCAN+rVV10": {"on_each_member's_sign": {"agree": 5, "disagree": 0}, "on_each_pair's_order": {"agree": 9, "disagree": 0, "too_close_to_tell": 1}, "mean_difference": 0.0362, "mean_absolute_difference_as_percent_of_the_mean_size": 6.4, "mean_absolute_difference_in_changes_between_members_as_percent_of_their_mean_size": 26.9}}}, {"quantity": "the segregation energy from the middle to the second layer, in eV for each atom of the first-named dopant", "methods_and_checks": ["Single points, in VASP unless another code is named, on r²SCAN+rVV10 structures that the learned potential PET-MAD searched, at 0 K with static nuclei. One-shot HSE06 is HSE06's energy and levels on r²SCAN+rVV10's orbitals, without self-consistency. Each member is in the lowest form that was found to keep its phase and its dopants' depth, and their sites in those needn't be alike. r²SCAN+rVV10's segregation energies, against 4 estimated from annealed surfaces (Y in ZrO2 and Al2O3, Ca in MgO and Mg in Al2O3): 143% off on average (our mark is 50%), and 3 are too large in size; 4 of 4 have the right sign. This missed our marks. Their trends across dopants, and the solution energies, are unchecked. A search with twice the effort, from another seed, found a lower form, by over 0.05 eV a cell, in 3 of 35 of the dopants' depths that keep their phase. The largest gain was 1.05 eV a cell, or 70% of their mean solution energy."], "members": [{"member": "monoclinic (P2₁/c), (-111)", "note": "Its record lists doubts. With the dopants in the second layer, the O vacancy has ended at or partly at the top face, so the values there include its own segregation.", "r²SCAN+rVV10": -0.456, "r²SCAN": -0.416, "PBEsol": -0.445, "LDA": -0.528, "one-shot HSE06": -0.444}, {"member": "monoclinic (P2₁/c), (001)", "note": "Its record lists doubts. With the dopants in the middle, the bonds of a face's layer change by 0.32 Å, though the film passes our mark, so the values that count from it include that rearrangement.", "r²SCAN+rVV10": -0.514, "r²SCAN": -0.557, "PBEsol": -0.558, "LDA": -0.522, "one-shot HSE06": -0.64}, {"member": "polar orthorhombic (Pca2₁), (100)", "note": "Its record lists doubts.", "r²SCAN+rVV10": -0.631, "r²SCAN": -0.643, "PBEsol": -0.687, "LDA": -0.706, "one-shot HSE06": -0.737}, {"member": "tetragonal (P4₂/nmc), (101)", "note": "Its record lists doubts. With the dopants in the middle, the bonds of a face's layer change by 0.37 Å, though the film passes our mark, so the values that count from it include that rearrangement.", "r²SCAN+rVV10": -0.451, "r²SCAN": -0.457, "PBEsol": -0.421, "LDA": -0.407, "one-shot HSE06": -0.461}], "agreement": {"margin": 0.03, "all methods": {"on_each_member's_sign": {"agree": 4, "disagree": 0}, "on_each_pair's_order": {"agree": 4, "disagree": 1, "too_close_to_tell": 1}}, "r²SCAN against r²SCAN+rVV10": {"on_each_member's_sign": {"agree": 4, "disagree": 0}, "on_each_pair's_order": {"agree": 5, "disagree": 0, "too_close_to_tell": 1}, "mean_difference": -0.00525, "mean_absolute_difference_as_percent_of_the_mean_size": 4.9, "mean_absolute_difference_in_changes_between_members_as_percent_of_their_mean_size": 42.6}, "PBEsol against r²SCAN+rVV10": {"on_each_member's_sign": {"agree": 4, "disagree": 0}, "on_each_pair's_order": {"agree": 5, "disagree": 0, "too_close_to_tell": 1}, "mean_difference": -0.0148, "mean_absolute_difference_as_percent_of_the_mean_size": 6.9, "mean_absolute_difference_in_changes_between_members_as_percent_of_their_mean_size": 52.3}, "LDA against r²SCAN+rVV10": {"on_each_member's_sign": {"agree": 4, "disagree": 0}, "on_each_pair's_order": {"agree": 4, "disagree": 0, "too_close_to_tell": 2}, "mean_difference": -0.0277, "mean_absolute_difference_as_percent_of_the_mean_size": 9.7, "mean_absolute_difference_in_changes_between_members_as_percent_of_their_mean_size": 70.4}, "one-shot HSE06 against r²SCAN+rVV10": {"on_each_member's_sign": {"agree": 4, "disagree": 0}, "on_each_pair's_order": {"agree": 5, "disagree": 0, "too_close_to_tell": 1}, "mean_difference": -0.0575, "mean_absolute_difference_as_percent_of_the_mean_size": 12.4, "mean_absolute_difference_in_changes_between_members_as_percent_of_their_mean_size": 85.3}}}, {"quantity": "the segregation energy from the second to the top layer, in eV for each atom of the first-named dopant", "methods_and_checks": ["Single points, in VASP unless another code is named, on r²SCAN+rVV10 structures that the learned potential PET-MAD searched, at 0 K with static nuclei. One-shot HSE06 is HSE06's energy and levels on r²SCAN+rVV10's orbitals, without self-consistency. Each member is in the lowest form that was found to keep its phase and its dopants' depth, and their sites in those needn't be alike. r²SCAN+rVV10's segregation energies, against 4 estimated from annealed surfaces (Y in ZrO2 and Al2O3, Ca in MgO and Mg in Al2O3): 143% off on average (our mark is 50%), and 3 are too large in size; 4 of 4 have the right sign. This missed our marks. Their trends across dopants, and the solution energies, are unchecked. A search with twice the effort, from another seed, found a lower form, by over 0.05 eV a cell, in 3 of 35 of the dopants' depths that keep their phase. The largest gain was 1.05 eV a cell, or 70% of their mean solution energy."], "members": [{"member": "monoclinic (P2₁/c), (-111)", "note": "Its record lists doubts. With the dopants in the second layer, the O vacancy has ended at or partly at the top face, so the values there include its own segregation.", "r²SCAN+rVV10": -0.744, "r²SCAN": -0.778, "PBEsol": -0.708, "LDA": -0.644, "one-shot HSE06": -0.765}, {"member": "monoclinic (P2₁/c), (001)", "note": "Its record lists doubts. With the dopants in the middle, the bonds of a face's layer change by 0.32 Å, though the film passes our mark, so the values that count from it include that rearrangement.", "r²SCAN+rVV10": -0.15, "r²SCAN": -0.108, "PBEsol": -0.082, "LDA": -0.187, "one-shot HSE06": -0.057}, {"member": "polar orthorhombic (Pca2₁), (100)", "note": "Its record lists doubts.", "r²SCAN+rVV10": -0.214, "r²SCAN": -0.176, "PBEsol": -0.053, "LDA": -0.084, "one-shot HSE06": -0.049}, {"member": "tetragonal (P4₂/nmc), (101)", "note": "Its record lists doubts. With the dopants in the middle, the bonds of a face's layer change by 0.37 Å, though the film passes our mark, so the values that count from it include that rearrangement.", "r²SCAN+rVV10": -0.402, "r²SCAN": -0.377, "PBEsol": -0.342, "LDA": -0.386, "one-shot HSE06": -0.365}], "agreement": {"margin": 0.03, "all methods": {"on_each_member's_sign": {"agree": 4, "disagree": 0}, "on_each_pair's_order": {"agree": 5, "disagree": 1}}, "r²SCAN against r²SCAN+rVV10": {"on_each_member's_sign": {"agree": 4, "disagree": 0}, "on_each_pair's_order": {"agree": 6, "disagree": 0}, "mean_difference": 0.0177, "mean_absolute_difference_as_percent_of_the_mean_size": 9.2, "mean_absolute_difference_in_changes_between_members_as_percent_of_their_mean_size": 12.2}, "PBEsol against r²SCAN+rVV10": {"on_each_member's_sign": {"agree": 4, "disagree": 0}, "on_each_pair's_order": {"agree": 5, "disagree": 0, "too_close_to_tell": 1}, "mean_difference": 0.0813, "mean_absolute_difference_as_percent_of_the_mean_size": 21.5, "mean_absolute_difference_in_changes_between_members_as_percent_of_their_mean_size": 19.4}, "LDA against r²SCAN+rVV10": {"on_each_member's_sign": {"agree": 4, "disagree": 0}, "on_each_pair's_order": {"agree": 5, "disagree": 1}, "mean_difference": 0.0522, "mean_absolute_difference_as_percent_of_the_mean_size": 18.7, "mean_absolute_difference_in_changes_between_members_as_percent_of_their_mean_size": 29.7}, "one-shot HSE06 against r²SCAN+rVV10": {"on_each_member's_sign": {"agree": 4, "disagree": 0}, "on_each_pair's_order": {"agree": 5, "disagree": 0, "too_close_to_tell": 1}, "mean_difference": 0.0685, "mean_absolute_difference_as_percent_of_the_mean_size": 20.9, "mean_absolute_difference_in_changes_between_members_as_percent_of_their_mean_size": 31.2}}}, {"quantity": "the solution energy in the middle, against the dopants' and the host's own compounds, in eV for each atom of the first-named dopant", "methods_and_checks": ["Single points, in VASP unless another code is named, on r²SCAN+rVV10 structures that the learned potential PET-MAD searched, at 0 K with static nuclei. One-shot HSE06 is HSE06's energy and levels on r²SCAN+rVV10's orbitals, without self-consistency. Each member is in the lowest form that was found to keep its phase and its dopants' depth, and their sites in those needn't be alike. r²SCAN+rVV10's segregation energies, against 4 estimated from annealed surfaces (Y in ZrO2 and Al2O3, Ca in MgO and Mg in Al2O3): 143% off on average (our mark is 50%), and 3 are too large in size; 4 of 4 have the right sign. This missed our marks. Their trends across dopants, and the solution energies, are unchecked. A search with twice the effort, from another seed, found a lower form, by over 0.05 eV a cell, in 3 of 35 of the dopants' depths that keep their phase. The largest gain was 1.05 eV a cell, or 70% of their mean solution energy."], "members": [{"member": "monoclinic (P2₁/c), (-111)", "note": "Its record lists doubts. With the dopants in the second layer, the O vacancy has ended at or partly at the top face, so the values there include its own segregation.", "r²SCAN+rVV10": 0.773, "r²SCAN": 0.771, "PBEsol": 0.697, "LDA": 0.646, "one-shot HSE06": 0.682}, {"member": "monoclinic (P2₁/c), (001)", "note": "Its record lists doubts. With the dopants in the middle, the bonds of a face's layer change by 0.32 Å, though the film passes our mark, so the values that count from it include that rearrangement.", "r²SCAN+rVV10": 0.287, "r²SCAN": 0.326, "PBEsol": 0.294, "LDA": 0.224, "one-shot HSE06": 0.349}, {"member": "polar orthorhombic (Pca2₁), (001), with 2 × (OH⁻ added on the polarisation's positive face and H⁺ added on its negative one)", "note": "Its record lists doubts. With the dopants in the middle, the bonds of a face's layer change by 0.50 Å, though the film passes our mark, so the values that count from it include that rearrangement. Its top is the polarisation's negative face.", "r²SCAN+rVV10": 0.01, "r²SCAN": -0.029, "PBEsol": -0.1, "LDA": -0.113, "one-shot HSE06": -0.142}, {"member": "polar orthorhombic (Pca2₁), (100)", "note": "Its record lists doubts.", "r²SCAN+rVV10": 0.722, "r²SCAN": 0.711, "PBEsol": 0.574, "LDA": 0.536, "one-shot HSE06": 0.647}, {"member": "tetragonal (P4₂/nmc), (101)", "note": "Its record lists doubts. With the dopants in the middle, the bonds of a face's layer change by 0.37 Å, though the film passes our mark, so the values that count from it include that rearrangement.", "r²SCAN+rVV10": -0.014, "r²SCAN": -0.053, "PBEsol": -0.135, "LDA": -0.148, "one-shot HSE06": -0.182}], "agreement": {"margin": 0.03, "all methods": {"on_each_member's_sign": {"agree": 3, "disagree": 0, "too_close_to_tell": 2}, "on_each_pair's_order": {"agree": 9, "disagree": 0, "too_close_to_tell": 1}}, "r²SCAN against r²SCAN+rVV10": {"on_each_member's_sign": {"agree": 3, "disagree": 0, "too_close_to_tell": 2}, "on_each_pair's_order": {"agree": 9, "disagree": 0, "too_close_to_tell": 1}, "mean_difference": -0.0104, "mean_absolute_difference_as_percent_of_the_mean_size": 7.2, "mean_absolute_difference_in_changes_between_members_as_percent_of_their_mean_size": 8.4}, "PBEsol against r²SCAN+rVV10": {"on_each_member's_sign": {"agree": 3, "disagree": 0, "too_close_to_tell": 2}, "on_each_pair's_order": {"agree": 9, "disagree": 0, "too_close_to_tell": 1}, "mean_difference": -0.0896, "mean_absolute_difference_as_percent_of_the_mean_size": 25.6, "mean_absolute_difference_in_changes_between_members_as_percent_of_their_mean_size": 15.5}, "LDA against r²SCAN+rVV10": {"on_each_member's_sign": {"agree": 3, "disagree": 0, "too_close_to_tell": 2}, "on_each_pair's_order": {"agree": 9, "disagree": 0, "too_close_to_tell": 1}, "mean_difference": -0.127, "mean_absolute_difference_as_percent_of_the_mean_size": 35.0, "mean_absolute_difference_in_changes_between_members_as_percent_of_their_mean_size": 11.2}, "one-shot HSE06 against r²SCAN+rVV10": {"on_each_member's_sign": {"agree": 3, "disagree": 0, "too_close_to_tell": 2}, "on_each_pair's_order": {"agree": 9, "disagree": 0, "too_close_to_tell": 1}, "mean_difference": -0.0848, "mean_absolute_difference_as_percent_of_the_mean_size": 30.3, "mean_absolute_difference_in_changes_between_members_as_percent_of_their_mean_size": 23.5}}}, {"quantity": "the solution energy in the top layer, against the dopants' and the host's own compounds, in eV for each atom of the first-named dopant", "methods_and_checks": ["Single points, in VASP unless another code is named, on r²SCAN+rVV10 structures that the learned potential PET-MAD searched, at 0 K with static nuclei. One-shot HSE06 is HSE06's energy and levels on r²SCAN+rVV10's orbitals, without self-consistency. Each member is in the lowest form that was found to keep its phase and its dopants' depth, and their sites in those needn't be alike. r²SCAN+rVV10's segregation energies, against 4 estimated from annealed surfaces (Y in ZrO2 and Al2O3, Ca in MgO and Mg in Al2O3): 143% off on average (our mark is 50%), and 3 are too large in size; 4 of 4 have the right sign. This missed our marks. Their trends across dopants, and the solution energies, are unchecked. A search with twice the effort, from another seed, found a lower form, by over 0.05 eV a cell, in 3 of 35 of the dopants' depths that keep their phase. The largest gain was 1.05 eV a cell, or 70% of their mean solution energy."], "members": [{"member": "monoclinic (P2₁/c), (-111)", "note": "Its record lists doubts. With the dopants in the second layer, the O vacancy has ended at or partly at the top face, so the values there include its own segregation.", "r²SCAN+rVV10": -0.428, "r²SCAN": -0.423, "PBEsol": -0.455, "LDA": -0.525, "one-shot HSE06": -0.526}, {"member": "monoclinic (P2₁/c), (001)", "note": "Its record lists doubts. With the dopants in the middle, the bonds of a face's layer change by 0.32 Å, though the film passes our mark, so the values that count from it include that rearrangement.", "r²SCAN+rVV10": -0.377, "r²SCAN": -0.339, "PBEsol": -0.346, "LDA": -0.485, "one-shot HSE06": -0.348}, {"member": "polar orthorhombic (Pca2₁), (001), with 2 × (OH⁻ added on the polarisation's positive face and H⁺ added on its negative one)", "note": "Its record lists doubts. With the dopants in the middle, the bonds of a face's layer change by 0.50 Å, though the film passes our mark, so the values that count from it include that rearrangement. Its top is the polarisation's negative face.", "r²SCAN+rVV10": -0.536, "r²SCAN": -0.522, "PBEsol": -0.54, "LDA": -0.626, "one-shot HSE06": -0.553}, {"member": "polar orthorhombic (Pca2₁), (100)", "note": "Its record lists doubts.", "r²SCAN+rVV10": -0.123, "r²SCAN": -0.108, "PBEsol": -0.166, "LDA": -0.255, "one-shot HSE06": -0.139}, {"member": "tetragonal (P4₂/nmc), (101)", "note": "Its record lists doubts. With the dopants in the middle, the bonds of a face's layer change by 0.37 Å, though the film passes our mark, so the values that count from it include that rearrangement.", "r²SCAN+rVV10": -0.867, "r²SCAN": -0.887, "PBEsol": -0.898, "LDA": -0.942, "one-shot HSE06": -1.008}], "agreement": {"margin": 0.03, "all methods": {"on_each_member's_sign": {"agree": 5, "disagree": 0}, "on_each_pair's_order": {"agree": 9, "disagree": 0, "too_close_to_tell": 1}}, "r²SCAN against r²SCAN+rVV10": {"on_each_member's_sign": {"agree": 5, "disagree": 0}, "on_each_pair's_order": {"agree": 10, "disagree": 0}, "mean_difference": 0.0104, "mean_absolute_difference_as_percent_of_the_mean_size": 3.9, "mean_absolute_difference_in_changes_between_members_as_percent_of_their_mean_size": 7.7}, "PBEsol against r²SCAN+rVV10": {"on_each_member's_sign": {"agree": 5, "disagree": 0}, "on_each_pair's_order": {"agree": 10, "disagree": 0}, "mean_difference": -0.0148, "mean_absolute_difference_as_percent_of_the_mean_size": 5.8, "mean_absolute_difference_in_changes_between_members_as_percent_of_their_mean_size": 10.6}, "LDA against r²SCAN+rVV10": {"on_each_member's_sign": {"agree": 5, "disagree": 0}, "on_each_pair's_order": {"agree": 10, "disagree": 0}, "mean_difference": -0.1, "mean_absolute_difference_as_percent_of_the_mean_size": 21.5, "mean_absolute_difference_in_changes_between_members_as_percent_of_their_mean_size": 8.0}, "one-shot HSE06 against r²SCAN+rVV10": {"on_each_member's_sign": {"agree": 5, "disagree": 0}, "on_each_pair's_order": {"agree": 9, "disagree": 0, "too_close_to_tell": 1}, "mean_difference": -0.0486, "mean_absolute_difference_as_percent_of_the_mean_size": 12.9, "mean_absolute_difference_in_changes_between_members_as_percent_of_their_mean_size": 25.6}}}, {"quantity": "the change in the top's vacuum level over the bottom's, with the dopants in the top layer, in eV", "methods_and_checks": [{"for": ["monoclinic (P2₁/c), (-111)", "monoclinic (P2₁/c), (001)", "polar orthorhombic (Pca2₁), (100)", "tetragonal (P4₂/nmc), (101)"], "about": "Single points, in VASP unless another code is named, on r²SCAN+rVV10 structures that the learned potential PET-MAD searched, at 0 K with static nuclei. One-shot HSE06 is HSE06's energy and levels on r²SCAN+rVV10's orbitals, without self-consistency. Each member is in the lowest form that was found to keep its phase and its dopants' depth, and their sites in those needn't be alike. It hasn't been checked against measurements. A search with twice the effort, from another seed, found a lower form, by over 0.05 eV a cell, in 3 of 35 of the dopants' depths that keep their phase. The largest gain was 1.05 eV a cell, or 70% of their mean solution energy. A doped film often has several nearly tied forms, and which is lowest can change the vacuum's step by 1 eV, or as much as its whole size."}, {"for": ["polar orthorhombic (Pca2₁), (001), with 2 × (OH⁻ added on the polarisation's positive face and H⁺ added on its negative one)"], "about": "Single points, in VASP unless another code is named, on r²SCAN+rVV10 structures that the learned potential PET-MAD searched, at 0 K with static nuclei. One-shot HSE06 is HSE06's energy and levels on r²SCAN+rVV10's orbitals, without self-consistency. Each member is in the lowest form that was found to keep its phase and its dopants' depth, and their sites in those needn't be alike. It hasn't been checked against measurements. A search with twice the effort, from another seed, found a lower form, by over 0.05 eV a cell, in 3 of 35 of the dopants' depths that keep their phase. The largest gain was 1.05 eV a cell, or 70% of their mean solution energy. With hydrogen on the faces, the levels depend on which of several nearly tied arrangements is lowest. In 33 of our first 94 watered films with several forms, those within 0.1 eV of each other differed by over 0.5 eV in the vacuum's step, and by up to 1.9 eV, or 30% of an ionisation energy. A doped film often has several nearly tied forms, and which is lowest can change the vacuum's step by 1 eV, or as much as its whole size."}], "members": [{"member": "monoclinic (P2₁/c), (-111)", "note": "Its record lists doubts. With the dopants in the second layer, the O vacancy has ended at or partly at the top face, so the values there include its own segregation.", "r²SCAN+rVV10": -1.29, "r²SCAN": -1.29, "PBEsol": -1.25, "LDA": -1.25}, {"member": "monoclinic (P2₁/c), (001)", "note": "Its record lists doubts. With the dopants in the middle, the bonds of a face's layer change by 0.32 Å, though the film passes our mark, so the values that count from it include that rearrangement. "}, {"member": "polar orthorhombic (Pca2₁), (001), with 2 × (OH⁻ added on the polarisation's positive face and H⁺ added on its negative one)", "note": "Its record lists doubts. With the dopants in the middle, the bonds of a face's layer change by 0.50 Å, though the film passes our mark, so the values that count from it include that rearrangement. Its top is the polarisation's negative face.", "r²SCAN+rVV10": 0.18, "r²SCAN": 0.17, "PBEsol": 0.19, "LDA": 0.2}, {"member": "polar orthorhombic (Pca2₁), (100)", "note": "Its record lists doubts.", "r²SCAN+rVV10": -1.56, "r²SCAN": -1.58, "PBEsol": -1.5, "LDA": -1.5}, {"member": "tetragonal (P4₂/nmc), (101)", "note": "Its record lists doubts. With the dopants in the middle, the bonds of a face's layer change by 0.37 Å, though the film passes our mark, so the values that count from it include that rearrangement.", "r²SCAN+rVV10": -0.25, "r²SCAN": -0.25, "PBEsol": -0.28, "LDA": -0.28}]}]}